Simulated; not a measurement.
{"formula": "SrLaAuTe3", "space_group": "P2_1/m", "property": "Mössbauer parameters", "of": {"nucleus": "197Au"}, "method": {"name": "r²SCAN+rVV10", "program": "dft", "known_error": "Those of linear gold(I) were 11 to 38% too small, and those of square-planar gold(III) up to 1.9 mm/s off, most of all where the measured one is near zero."}, "notes": ["Spin–orbit coupling is left out, which can move the gradients at and beside Au and Te. In our tests it moved some heavy elements' by next to nothing, and Bi's in Bi₂Se₃ by over half.", "The remaining notes are on the crystal's structure and ground state.", "Without spin–orbit coupling, a narrow gap in r²SCAN+rVV10 of a compound of Sb, Te, Hg or Tl can be too wide as well as too narrow."], "caution": "The crystal's structure or ground state is in some doubt; see the notes after the results.", "structure": {"cell": {"a": 9.077, "b": 4.465, "c": 10.088, "beta": 102.84}, "sites": [["Sr", "2e", 0.1937, 0.25, 0.2556], ["La", "2e", 0.6818, 0.25, 0.1706], ["Au", "2e", 0.0907, 0.25, 0.5845], ["Te", "2e", 0.0767, 0.25, 0.8604], ["Te", "2e", 0.5748, 0.25, 0.8387], ["Te", "2e", 0.7505, 0.25, 0.489]], "relaxed_in": "r²SCAN+rVV10", "starting_structure": "a calculated one from the Open Quantum Materials Database"}, "values": {"sites": {"Au": {"isomer_shift_mm_per_s": null, "quadrupole_splitting_mm_per_s": 0.79, "Vzz_1e21_V_per_m2": 7.43, "asymmetry": 0.12, "Vzz_axis": "at 69° to its shortest bond (to Te)"}}}, "ground_state": {"method": "r²SCAN+rVV10", "program": "dft", "energy_above_hull_meV_per_atom": 71, "magnetic_order": "none"}, "notes_on_the_results": {"notes": ["The parameters are for atoms at rest. Velocities are for the γ ray of 77.3 keV. The splitting has the sign of eQVzz, for the ground level's tabulated quadrupole moment Q of +547 mb (Stone, IAEA, INDC(NDS)-0833, 2021).", "At Au the isomer shift comes out as −1.11 mm/s.", "By Löwdin's projections in the DFT code, Au's d orbitals hold 9.77 electrons, and dxy + dx²−y² − (dxz + dyz)/2 − dz² is −0.01, with z along the axis of Vzz. These counts move charge from anions to cations, so they compare only between sites with like neighbours, and to about 0.03 electron. A positive imbalance makes Vzz more positive, but uneven p orbitals, which aren't counted, often outweigh it.", "The isomer shift is against a source in Pt, from the density at the nucleus by a straight line that is fitted to the measured shifts of 12 sites. It misses those by nearly a fifth of their range, so the shift isn't given as a value.", "The remaining notes are on the crystal's structure and ground state.", "The crystal's relaxation moved far from the starting structure."]}, "run_times": {"this_property": ["r²SCAN+rVV10 single point with electric field gradients (12 atoms, 100 k-points): 35 s on 4 vCPUs (Intel Xeon).", "r²SCAN+rVV10 single point (12 atoms, 100 k-points): 22 s on 16 vCPUs (Intel Xeon).", "Together these used 8.2 vCPU-minutes."]}}